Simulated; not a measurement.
{"formula": "La3IO8", "space_group": "Cmcm", "property": "relaxed structure and formation energy", "method": {"name": "r²SCAN", "program": "dft", "known_error": "On oxides and halides in our tests, it missed measured formation enthalpies by 0.07 eV per atom and volumes by 1% on average. Its competing phases and elements may have used any of our builds. Put on one zero, their energies agreed within 0.13 meV per atom in nine of ten, but about one magnetic run in fifty ended in another state."}, "notes": ["A learned potential took the relaxation's first steps, and DFT finished it. No distortion of lower symmetry was looked for, except any that an order of spins or orbitals brings, so the crystal may be unstable against one.", "The values with spin–orbit coupling rest on a further run, with no atom moved. All the others leave it out.", "The hull is built from a list of measured and predicted phases of these elements, in the same method. Most of those were relaxed by a learned potential and then loosely by DFT, which in a few left the potential's cell as it was.", "A label such as La1 counts that element's sites, in the structure's order.", "The formation energy is relative to double hcp La, solid I₂ and O₂ molecules.", "Our list of phases has no other structure of this formula, so none was compared.", "The gap in r²SCAN is typically 20 to 30% too narrow, by our tests."], "structure": {"cell": {"a": 8.856, "b": 12.495, "c": 6.198}, "sites": [["La", "4c", 0, 0.1035, 0.25], ["La", "8g", 0.2197, 0.3906, 0.25], ["I", "4c", 0, 0.6853, 0.25], ["O", "4c", 0, 0.5364, 0.25], ["O", "4c", 0, 0.8365, 0.25], ["O", "8e", 0.1587, 0, 0], ["O", "8f", 0, 0.307, 0.0522], ["O", "8g", 0.2143, 0.6916, 0.25]], "relaxed_in": "r²SCAN", "before_relaxation": {"source": "a guess, made by putting other elements into another crystal's structure, and relaxing or resizing it with learned potentials", "space_group": "Cmcm", "cell": {"a": 8.794, "b": 12.463, "c": 6.228}, "sites": [["La", "4c", 0, 0.1049, 0.25], ["La", "8g", 0.2199, 0.392, 0.25], ["I", "4c", 0, 0.685, 0.25], ["O", "4c", 0, 0.5348, 0.25], ["O", "4c", 0, 0.8371, 0.25], ["O", "8e", 0.158, 0, 0], ["O", "8f", 0, 0.3068, 0.0525], ["O", "8g", 0.2173, 0.6914, 0.25]]}}, "values": {"formation_energy_eV_per_atom": -2.619, "energy_above_hull_meV_per_atom": 0, "cohesive_energy_eV_per_atom": 5.6, "band_gap_eV": 3.19, "gap_is_direct": true, "least_direct_gap_eV": 3.19, "density_g_per_cm3": 6.5, "volume_Å3_per_atom": 14.29, "magnetic_order": "none", "formation_energy_with_spin_orbit_eV_per_atom": -2.613, "band_gap_with_spin_orbit_eV": 3.2, "least_direct_gap_with_spin_orbit_eV": 3.2, "dimensions_of_bonding": 3, "is_polar": false, "nearest_neighbours_Å": {"I–O": 1.86, "La–O": 2.33}, "neighbours": {"La1": "10 O (4 at 2.46, 4 at 2.76 to 2.82 and 2 at 3.19 Å) [1 more O at 3.34 Å]", "La2": "7 O at 2.33 to 2.67 Å [2 more O at 3.26 Å]", "I": "6 O at 1.86 to 1.90 Å [IO₆ octahedron]", "O1 and O5": "1 I at 1.86 to 1.90 Å and 2 La at 2.55 to 2.76 Å", "O2": "1 I at 1.89 Å and 4 La (2 at 2.57 and 2 at 3.19 Å)", "O3": "4 La (2 at 2.33 and 2 at 2.46 Å)", "O4": "1 I at 1.88 Å and 3 La (2 at 2.53 and 1 at 2.82 Å)"}, "shortest_distances_of_other_pairs_Å": {"La–La": 3.64}, "lowest_mixture_of_other_formulas": [{"formula": "La2O2(O2)", "space_group": "C2/m", "share_of_atoms": 0.464, "formation_energy_eV_per_atom": -3.141, "structure_is_by_analogy": true}, {"formula": "La(IO3)3", "space_group": "Cc", "share_of_atoms": 0.309, "formation_energy_eV_per_atom": -1.065, "structure_is_from": "the Materials Project"}, {"formula": "La6IO12", "space_group": "R-3", "share_of_atoms": 0.226, "formation_energy_eV_per_atom": -3.048, "structure_is_from": "Alexandria"}], "energy_above_that_mixture_meV_per_atom": -142}, "notes_on_the_results": {"notes": ["Through its 10 O, La1 shares faces with 2 La, edges with 8 La and 2 I, and corners with 2 La and 2 I. Through its 7 O, La2 shares faces with 2 La, edges with 3 La and 1 I, and corners with 3 La and 3 I. Through its 6 O, I shares edges with 4 La, and corners with 8 La.", "The relaxed crystal is itself among the listed phases, one built by analogy with a form of La₃ReO₈.", "No moments survive from a start with parallel spins.", "The band gap is direct, at Γ."]}, "run_times": {"relaxation_and_ground_state": ["The learned potential PET-MAD, first guess at the structure, which DFT may not use (24 atoms): 17 s on 4 vCPUs (AMD EPYC).", "r²SCAN single point, 2 runs (24 atoms): 14 s (24 k-points) and 30 s (36 k-points, spin-polarised) on 4 vCPUs (Intel Xeon).", "r²SCAN single point (24 atoms, 120 k-points): 15 s on 16 vCPUs (Intel Xeon).", "r²SCAN relaxation (24 atoms, 36 k-points, 8 steps): 19 s on 16 vCPUs (Intel Xeon).", "r²SCAN single point with band energies (24 atoms, 36 k-points, bands at 55 k-points): 8 s on 16 vCPUs (AMD EPYC).", "r²SCAN single point with band energies (24 atoms, 36 k-points, bands at 4 k-points): 21 s on 4 vCPUs (Intel Xeon).", "r²SCAN+SOC single point with band energies (24 atoms, 24 k-points, bands at 9 k-points): 20 s on 16 vCPUs (Intel Xeon).", "Together these used 22 vCPU-minutes."]}}